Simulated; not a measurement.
{"material": "I4/mmm In(101) on Cmcm Ta₃N₅(110)", "family": "metals on semiconductors and insulators", "design": {"substrate": "Ta3N5", "film": "In", "fit": 1}, "method": "One abrupt interface between two stoichiometric slabs in vacuum, at 0 K, with the film strained to the substrate. Indices are on the axes of each space group's standard setting. Each crystal was relaxed beforehand in r²SCAN+rVV10 in VASP. The learned potential PET-MAD ranked its faces and endings, and with D3 chose the arrangement, and but for magnetic metals and some other magnets set the film's thinning and inner displacements and each slab's far face, which DFT holds as they are. r²SCAN+rVV10 in our DFT code (PAW, 480 eV, dipole correction) relaxed up to 6 Å on each side of the interface, and the same atoms of each slab alone, for up to three pairs of endings. The values are those of the pair with the highest work of separation less the cost of its two cuts, which is the potential's less what the bare slabs gain in DFT. Band edges are those of the unstrained bulk crystals in HSE06, plus any spin–orbit shift from r²SCAN in VASP, lined up by the atoms' potentials in each slab's middle, and followed to the interface along any field there.", "check_against_measurements": {"summary": "The barriers were compared with published measurements on 249 pairs, whatever face was measured and with a pair's two barriers related by its measured gap, and were 0.45 eV off for electrons and 0.53 for holes (root mean square), with the largest misses on wide gaps. Their differences between two substrates under one metal beat predicting none, though for electrons only narrowly without the gaps of over 5 eV, but those between two metals on one substrate didn't: they were 0.44 eV off against 0.38, though 70% of those measured at 0.2 eV or more had the right sign. The works were compared with those of 62 pairs, mostly from liquid drops on ceramics or glass and then raised by 28% (the median by which the solid metals' calculated surface energies exceed their liquids' measured surface tensions), and were 0.76 J/m² too high on average, most of all on nitrides, SiC and diamond, and their differences were worse than predicting none (1.04 against 0.54 J/m²). The dipole is unchecked. Where two metals' barriers were calculated to differ by 0.65 eV or more, the measured difference was typically a third of that, so a ranking of metals is the calculation's, and may not hold in real contacts. The 25 electron barriers that were calculated at 0.6 eV or less, with 1.5 eV or more for holes, were 0.5 eV too low on average. About a fifth of the library was added after this comparison: most of its magnets, ordered alloys and semimetals, every crystal of over 24 atoms, and those with Pr, Nd or a noble gas. Eleven electron barriers with those metals, seven of them Cr's, were then 0.77 eV off, or 0.43 without Cr on BN, which was 2.2 eV too low. Three more were stopped unfinished.", "properties": {"electron barrier": {"bar": "missed, with an error in a change of substrate of 0.63 eV, against a bar of 0.40 and 1.31 for predicting no change", "least_change_taken_as_resolved": "0.65 eV"}, "hole barrier": {"bar": "missed, with an error in a change of substrate of 0.80 eV, against a bar of 0.40 and 1.71 for predicting no change", "least_change_taken_as_resolved": "0.8 eV"}}, "failed": {"a barrier's change between two metals on one substrate": "an error of 0.44 eV, against a bar of 0.40 and 0.38 for predicting no change", "work of separation": "an error in a change of 1.04 J/m², against a bar of 0.45 and 0.54 for predicting no change"}}, "warnings": ["Nothing tests how far the two crystals would react in time, or whether this interface could be grown. Other faces, endings or oxygen contents can give very different values."], "caution": "Some of these results are doubtful; see the notes after them.", "substrate": {"formula": "Ta3N5", "space_group": "Cmcm", "face": "(110)", "cells_in_the_ending": 1, "outer_planes_before_relaxing": "N₃, Ta₃ at 0.6 Å, N₂ at 0.9 Å, N₂ at 1.3 Å", "on_the_relaxed_bare_face": "each element's outermost atom lies at a depth of 0.0 Å for N and 0.5 Å for Ta", "hse06_gap_eV": 2.24, "r2scan_rvv10_gap_without_spin_orbit_coupling_eV": 1.58, "spin_orbit_coupling_included": true, "bare_ionisation_energy_eV": 6.24, "bare_electron_affinity_eV": 4.01}, "film": {"formula": "In", "space_group": "I4/mmm", "face": "(101)", "cells_in_the_ending": 1, "outer_planes_before_relaxing": "In, In at 2.7 Å", "note": "The lattice lengths are the unstrained crystal's, and the bare levels the strained film's.", "bare_work_function_eV": 3.96}, "fit": "6 cells of In(101) on 1 of Ta₃N₅(110), with [1-3-1] along [1-10], in 56.2 Å² and 142 atoms; the film is strained by +3.1% and −4.6% in the plane and +1.8% along its normal", "values": {"electron_barrier_eV": 0.2, "hole_barrier_eV": 2.04, "work_of_separation_J_per_m2": 0.88, "shortest_distance_across_A": 2.26, "interface_dipole_eV": -0.25}, "standard_errors": {"electron_barrier_eV": 0.2, "hole_barrier_eV": 0.2, "interface_dipole_eV": 0.2}, "definitions": {"electron_barrier_eV": "The substrate's conduction edge less the Fermi level.", "hole_barrier_eV": "The Fermi level less the substrate's valence edge.", "work_of_separation_J_per_m2": "The energy to part the interface into two relaxed slabs, with the film still strained.", "shortest_distance_across_A": "The shortest distance between an atom of the substrate and one of the film.", "interface_dipole_eV": "How far joining raises the film's levels against the substrate's, from where a common vacuum level puts them.", "standard_errors": "Rough allowances for tied endings, a field in a slab, charge in r²SCAN's bands or a semimetal's gap on the k-mesh. They aren't statistical, and leave out the method's own error."}, "search": ["the learned potential PET-MAD, with D3's dispersion, relaxed 32 placings, and has a work of separation of 0.92 J/m² for this one", "Ta₃N₅ ends, before relaxing and in one cell of its face, in N₃, Ta₃ at 0.6 Å, N₂ at 0.9 Å, N₂ at 1.3 Å"], "other_endings": [], "bonding": "shortest distance across 2.26 Å (In–N, the film's atom first); contacts within 1.17 times their covalent radii and 0.7 Å of both atoms' shortest: In–N 5.3 per nm² at 2.26–2.38 Å, In–Ta 5.3 per nm² at 3.17–3.21 Å", "structure": {"cell_A": [[5.474, 0.0, 0.0], [0.0, 10.272, 0.0], [0.0, 0.0, 50.4]], "symbols": "N N N Ta Ta Ta N N N N Ta Ta Ta N N N N N N Ta Ta Ta N N N N Ta Ta Ta N N N N N N Ta Ta Ta N N N N Ta Ta Ta N N N N N N Ta Ta Ta N N N N Ta Ta Ta N N N N N N Ta Ta Ta N N N N Ta Ta Ta N N N N N N Ta Ta Ta N N N N Ta Ta Ta N N N N N N Ta Ta Ta N N N N Ta Ta Ta N N N In In In In In In In In In In In In In In In In In In In In In In In In In In In In In In", "substrate_atoms": 112, "positions_from_the_learned_potential_A": [[0.02, 9.51, 6.66], [0.02, 5.9, 6.66], [0.72, 2.57, 6.96], [0.86, 7.7, 7.19], [1.36, 4.5, 7.38], [1.37, 0.64, 7.38], [2.43, 9.01, 7.49], [2.42, 6.4, 7.5], [3.3, 1.21, 7.86], [3.3, 3.93, 7.85], [4.07, 5.76, 8.14], [4.07, 9.65, 8.14], [4.64, 2.57, 8.41], [5.16, 7.7, 8.68], [0.37, 0.75, 8.95], [0.37, 4.38, 8.94], [3.91, 9.51, 10.25], [3.91, 5.9, 10.25], [4.57, 2.57, 10.51], [4.96, 7.7, 10.71], [0.09, 4.53, 10.94], [0.09, 0.61, 10.94], [0.92, 9.05, 11.29], [0.92, 6.36, 11.29], [1.83, 1.22, 11.56], [1.83, 3.91, 11.56], [2.66, 5.75, 11.87], [2.66, 9.66, 11.87], [3.27, 2.57, 12.1], [3.65, 7.7, 12.25], [4.33, 0.76, 12.5], [4.33, 4.38, 12.5], [2.53, 9.52, 13.89], [2.53, 5.89, 13.89], [3.21, 2.57, 14.15], [3.6, 7.7, 14.3], [4.2, 4.52, 14.53], [4.2, 0.62, 14.53], [5.03, 9.05, 14.84], [5.03, 6.36, 14.84], [0.46, 1.22, 15.18], [0.46, 3.91, 15.18], [1.29, 5.75, 15.49], [1.29, 9.66, 15.49], [1.89, 2.57, 15.72], [2.28, 7.7, 15.87], [2.96, 0.76, 16.13], [2.96, 4.38, 16.13], [1.16, 9.52, 17.52], [1.16, 5.89, 17.52], [1.84, 2.57, 17.78], [2.23, 7.7, 17.92], [2.83, 4.52, 18.15], [2.83, 0.62, 18.15], [3.66, 9.05, 18.46], [3.66, 6.36, 18.46], [4.56, 1.22, 18.8], [4.56, 3.91, 18.8], [5.39, 5.75, 19.12], [5.39, 9.66, 19.12], [0.52, 2.57, 19.35], [0.91, 7.7, 19.49], [1.59, 0.76, 19.75], [1.59, 4.38, 19.75], [5.26, 9.52, 21.14], [5.26, 5.89, 21.14], [0.47, 2.57, 21.4], [0.86, 7.7, 21.54], [1.46, 4.52, 21.77], [1.46, 0.62, 21.77], [2.29, 9.05, 22.09], [2.29, 6.36, 22.09], [3.19, 1.22, 22.43], [3.19, 3.91, 22.43], [4.02, 5.75, 22.74], [4.02, 9.66, 22.74], [4.63, 2.57, 22.97], [5.01, 7.7, 23.12], [0.22, 0.76, 23.37], [0.22, 4.38, 23.37], [3.89, 9.52, 24.76], [3.89, 5.89, 24.76], [4.58, 2.57, 25.02], [4.96, 7.7, 25.17], [0.09, 4.52, 25.4], [0.09, 0.62, 25.4], [0.93, 9.05, 25.69], [0.92, 6.36, 25.69], [1.83, 1.22, 26.03], [1.83, 3.91, 26.02], [2.65, 5.74, 26.31], [2.65, 9.66, 26.32], [3.27, 2.56, 26.55], [3.66, 7.71, 26.77], [4.32, 0.76, 27.03], [4.32, 4.37, 27.03], [2.41, 9.51, 28.35], [2.4, 5.91, 28.35], [3.11, 2.57, 28.62], [3.59, 7.7, 28.81], [4.18, 4.51, 29.07], [4.18, 0.62, 29.07], [4.95, 9.06, 29.4], [4.94, 6.34, 29.41], [0.37, 1.23, 29.75], [0.37, 3.91, 29.74], [1.35, 5.77, 29.91], [1.35, 9.63, 29.91], [1.88, 2.56, 30.11], [2.12, 7.7, 30.36], [2.8, 0.75, 30.62], [2.8, 4.39, 30.62], [1.95, 0.86, 43.74], [1.09, 2.57, 41.02], [0.18, 0.89, 38.35], [1.95, 0.84, 35.55], [3.28, 0.89, 32.8], [1.95, 4.28, 43.74], [1.09, 5.99, 41.02], [0.18, 4.31, 38.35], [1.96, 4.31, 35.55], [3.27, 4.28, 32.8], [4.68, 2.57, 43.74], [3.83, 4.28, 41.02], [2.92, 2.6, 38.35], [4.68, 2.58, 35.79], [0.48, 2.59, 33.02], [1.95, 7.71, 43.74], [1.09, 9.42, 41.02], [0.18, 7.73, 38.35], [1.97, 7.71, 35.48], [3.02, 7.72, 32.5], [4.68, 5.99, 43.74], [3.83, 7.7, 41.02], [2.92, 6.02, 38.35], [4.69, 6.03, 35.78], [0.26, 6.06, 32.96], [4.68, 9.42, 43.74], [3.83, 0.86, 41.02], [2.92, 9.45, 38.35], [4.68, 9.4, 35.77], [0.29, 9.4, 32.96]], "relaxed_positions_A": [[0.02, 9.51, 6.66], [0.02, 5.9, 6.66], [0.72, 2.57, 6.96], [0.86, 7.7, 7.19], [1.36, 4.5, 7.38], [1.37, 0.64, 7.38], [2.43, 9.01, 7.49], [2.42, 6.4, 7.5], [3.3, 1.21, 7.86], [3.3, 3.93, 7.85], [4.07, 5.76, 8.14], [4.07, 9.65, 8.14], [4.64, 2.57, 8.41], [5.16, 7.7, 8.68], [0.37, 0.75, 8.95], [0.37, 4.38, 8.94], [3.91, 9.51, 10.25], [3.91, 5.9, 10.25], [4.57, 2.57, 10.51], [4.96, 7.7, 10.71], [0.09, 4.53, 10.94], [0.09, 0.61, 10.94], [0.92, 9.05, 11.29], [0.92, 6.36, 11.29], [1.83, 1.22, 11.56], [1.83, 3.91, 11.56], [2.66, 5.75, 11.87], [2.66, 9.66, 11.87], [3.27, 2.57, 12.1], [3.65, 7.7, 12.25], [4.33, 0.76, 12.5], [4.33, 4.38, 12.5], [2.53, 9.52, 13.89], [2.53, 5.89, 13.89], [3.21, 2.57, 14.15], [3.6, 7.7, 14.3], [4.2, 4.52, 14.53], [4.2, 0.62, 14.53], [5.03, 9.05, 14.84], [5.03, 6.36, 14.84], [0.46, 1.22, 15.18], [0.46, 3.91, 15.18], [1.29, 5.75, 15.49], [1.29, 9.66, 15.49], [1.89, 2.57, 15.72], [2.28, 7.7, 15.87], [2.96, 0.76, 16.13], [2.96, 4.38, 16.13], [1.16, 9.52, 17.52], [1.16, 5.89, 17.52], [1.84, 2.57, 17.78], [2.23, 7.7, 17.92], [2.83, 4.52, 18.15], [2.83, 0.62, 18.15], [3.66, 9.05, 18.46], [3.66, 6.36, 18.46], [4.56, 1.22, 18.8], [4.56, 3.91, 18.8], [5.39, 5.75, 19.12], [5.39, 9.66, 19.12], [0.52, 2.57, 19.35], [0.91, 7.7, 19.49], [1.59, 0.76, 19.75], [1.59, 4.38, 19.75], [5.26, 9.52, 21.14], [5.26, 5.89, 21.14], [0.47, 2.57, 21.4], [0.86, 7.7, 21.54], [1.46, 4.52, 21.77], [1.46, 0.62, 21.77], [2.29, 9.05, 22.09], [2.29, 6.36, 22.09], [3.19, 1.22, 22.43], [3.19, 3.91, 22.43], [4.02, 5.75, 22.74], [4.02, 9.66, 22.74], [4.63, 2.57, 22.97], [5.01, 7.7, 23.12], [0.22, 0.76, 23.37], [0.22, 4.38, 23.37], [3.89, 9.52, 24.76], [3.89, 5.89, 24.76], [4.58, 2.57, 25.02], [4.96, 7.7, 25.17], [0.09, 4.52, 25.4], [0.09, 0.62, 25.4], [0.92, 9.05, 25.7], [0.92, 6.36, 25.7], [1.82, 1.22, 26.03], [1.82, 3.91, 26.03], [2.66, 5.75, 26.34], [2.66, 9.65, 26.34], [3.26, 2.57, 26.56], [3.63, 7.7, 26.75], [4.31, 0.75, 27.01], [4.31, 4.38, 27.01], [2.45, 9.52, 28.36], [2.45, 5.89, 28.36], [3.13, 2.57, 28.6], [3.57, 7.71, 28.82], [4.17, 4.54, 29.06], [4.17, 0.6, 29.06], [4.97, 9.06, 29.42], [4.97, 6.36, 29.42], [0.4, 1.23, 29.68], [0.4, 3.91, 29.68], [1.33, 5.76, 29.94], [1.33, 9.65, 29.94], [1.89, 2.57, 30.1], [2.18, 7.71, 30.34], [2.84, 0.78, 30.63], [2.84, 4.36, 30.63], [1.72, 0.83, 43.78], [0.87, 2.54, 41.06], [-0.04, 0.86, 38.39], [1.95, 0.86, 35.62], [3.29, 0.83, 32.84], [1.72, 4.26, 43.78], [0.87, 5.97, 41.06], [-0.04, 4.29, 38.39], [1.95, 4.3, 35.62], [3.3, 4.31, 32.84], [4.46, 2.54, 43.78], [3.6, 4.26, 41.06], [2.69, 2.57, 38.39], [4.68, 2.58, 35.76], [0.51, 2.57, 32.99], [1.72, 7.68, 43.78], [0.87, 9.39, 41.06], [-0.04, 7.71, 38.39], [1.94, 7.71, 35.55], [3.09, 7.7, 32.54], [4.46, 5.97, 43.78], [3.6, 7.68, 41.06], [2.69, 6.0, 38.39], [4.65, 6.02, 35.73], [0.38, 6.04, 32.95], [4.46, 9.39, 43.78], [3.6, 0.83, 41.06], [2.69, 9.42, 38.39], [4.66, 9.41, 35.74], [0.37, 9.35, 32.95]], "largest_force_eV_per_A": 0.053}, "notes_on_the_results": {"known_limit": "Against measurements of liquid metals on crystals with a gap, this method's works of separation did worse than predicting no change. They are those of ideal, clean faces, and can be many times the measured ones, above all on diamond, SiC and nitrides. Our DFT code often warns that a k-mesh, which is shifted off Γ, lacks the crystal's symmetry. For 107 bulk crystals with that warning, the HSE06 gaps were within 0.1 eV of VASP's. Its effect on the slabs is untested. ", "warnings": ["The Fermi level has reached r²SCAN's own conduction band, whose carriers hold it back, so the barriers are less sure. The edges are read just behind the relaxed atoms.", "The calculated cell of In differs in shape from its measured one by over 5%, so the fit and the strains may not be the real crystal's."]}, "run_times": ["structure search with the learned potential PET-MAD and D3 (142 atoms): 198 s on 16 vCPUs (Intel Xeon).", "r²SCAN+rVV10 potentials and edges of a bulk crystal in our DFT code (16 atoms): 6 s on 16 vCPUs (AMD EPYC).", "HSE06 band edges of a bulk crystal in our DFT code (16 atoms): 13 s on 16 vCPUs (AMD EPYC).", "r²SCAN+rVV10 relaxation of a slab in our DFT code, 3 runs (30 to 142 atoms): 23 to 298 s each on 16 vCPUs (AMD EPYC).", "r²SCAN+rVV10 single point of a slab in our DFT code (142 atoms): 395 s on 60 vCPUs (Intel Xeon).", "r²SCAN+rVV10 single point of a slab in our DFT code, 2 runs (30 to 112 atoms): 25 to 119 s each on 16 vCPUs (AMD EPYC)."]}